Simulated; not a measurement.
{"formula": "LaSb5O12", "space_group": "R-3m", "property": "Raman spectrum", "method": {"name": "harmonic modes at Γ, from force constants, Born charges and Raman tensors by perturbation theory in r²SCAN, with Placzek's formula for a powder's areas at 532 nm and 300 K, off resonance", "program": "The DFT code, with our own scripts for the modes, their symmetries and their areas", "known_error": "In our tests on 40 insulators, half of 110 measured Raman lines were met within 1.4%, and nine in ten within 7%; the line of largest area was the one that is measured strongest in 8 of 10 crystals (whose spectra we took from memory), and no efficiency was set against a measured one."}, "notes": ["Strongest means of largest area. Widths aren't calculated, and a narrow line may stand taller.", "Only a few kinds of bond are examined in naming a mode's motion, so it may also stretch others.", "The values leave out spin–orbit coupling.", "The remaining notes are on the crystal's structure and ground state.", "The gap in r²SCAN is typically 20 to 30% too narrow, by our tests."], "caution": "Some of these results are doubtful; see the notes after them.", "structure": {"cell": {"a": 7.306, "c": 16.551}, "sites": [["La", "3a", 0, 0, 0], ["Sb", "6c", 0, 0, 0.3476], ["Sb", "9d", 0.5, 0, 0.5], ["O", "18h", 0.1247, 0.8753, 0.1338], ["O", "18h", 0.1316, 0.8684, 0.7167]], "relaxed_in": "r²SCAN", "starting_structure": "a measured one from the Crystallography Open Database"}, "values": {"lines_allowed_by_symmetry": 12, "strongest_line_cm-1": 189, "strongest_line_percent_of_area": 33, "strongest_line_efficiency_1e-9_per_cm_per_sr": 290, "total_efficiency_1e-9_per_cm_per_sr": 870, "lines": [{"frequency_cm-1": 135, "symmetry": "Eg", "area_percent_of_strongest": 51, "kinetic_energy_and_motion": "Sb 86%"}, {"frequency_cm-1": 189, "symmetry": "A1g", "area_percent_of_strongest": 100, "kinetic_energy_and_motion": "Sb 96%"}, {"frequency_cm-1": 212, "symmetry": "Eg", "area_percent_of_strongest": 2, "kinetic_energy_and_motion": "O 99%"}, {"frequency_cm-1": 299, "symmetry": "Eg", "area_percent_of_strongest": 9, "kinetic_energy_and_motion": "O 97%"}, {"frequency_cm-1": 310, "symmetry": "A1g", "area_percent_of_strongest": 4, "kinetic_energy_and_motion": "O 99%"}, {"frequency_cm-1": 372, "symmetry": "Eg", "area_percent_of_strongest": 13, "kinetic_energy_and_motion": "O 93%"}, {"frequency_cm-1": 409, "symmetry": "Eg", "area_percent_of_strongest": 6, "kinetic_energy_and_motion": "O 100%"}, {"frequency_cm-1": 461, "symmetry": "A1g", "area_percent_of_strongest": 8, "kinetic_energy_and_motion": "O 100%"}, {"frequency_cm-1": 505, "symmetry": "A1g", "area_percent_of_strongest": 100, "kinetic_energy_and_motion": "O 100%"}, {"frequency_cm-1": 595, "symmetry": "Eg", "area_percent_of_strongest": 3, "kinetic_energy_and_motion": "O 98%; stretches Sb–O"}, {"frequency_cm-1": 765, "symmetry": "A1g", "area_percent_of_strongest": 5, "kinetic_energy_and_motion": "O 97%; stretches Sb–O"}, {"frequency_cm-1": 806, "symmetry": "Eg", "area_percent_of_strongest": "<1", "kinetic_energy_and_motion": "O 99%; stretches Sb–O"}], "optical_modes_by_where_symmetry_allows_them": {"Raman": "5A1g + 7Eg", "infrared": "7A2u + 10Eu", "neither Raman nor infrared": "3A1u + 2A2g"}, "mean_electronic_permittivity": 4.09}, "ground_state": {"method": "r²SCAN", "program": "dft", "energy_above_hull_meV_per_atom": 0, "magnetic_order": "none"}, "notes_on_the_results": {"notes": ["The line at 505 cm⁻¹ is 100% as strong as the strongest, so a small error could make them change places.", "In the vibration at 189 cm⁻¹, with the largest move of an atom taken as 0.1 Å, the first-order changes of length include +0.01 to +0.03 Å for Sb–O (1.98 Å long) and −0.01 to +0.02 Å for La–O (2.68 to 2.72 Å long).", "For the three strongest lines, the sites with at least 15% of the kinetic energy are: Sb1 (96%) in the A1g line at 189 cm⁻¹; O2 (69%) and O1 (31%) in the A1g line at 505 cm⁻¹; Sb1 (86%) in the Eg line at 135 cm⁻¹. An element's sites are numbered in the structure's order.", "A separate calculation of its harmonic spectrum, by frozen waves, found no imaginary mode at its own wavevectors."]}, "run_times": {"this_property": ["r²SCAN DFPT Γ-point phonons, permittivity and Born charges with their ground state (18 atoms, 50 k-points, further k-points of its own for the field's response): 37 s on 16 vCPUs (AMD EPYC).", "r²SCAN DFPT Raman tensors and χ⁽²⁾ with their ground state (18 atoms, 3×3×3 k-mesh, further k-points of its own for the field's response): 48 s on 16 vCPUs (AMD EPYC).", "Together these used 23 vCPU-minutes."]}}